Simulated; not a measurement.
{"formula": "NiIrZn2", "space_group": "P4/mmm", "property": "relaxed structure and formation energy", "method": {"name": "r²SCAN", "program": "dft", "known_error": "On alloys and other crystals with few anions or none in our tests, it missed measured formation enthalpies by 0.05 eV per atom and volumes by 1.5% on average. Its competing phases and elements may have used one too. Put on one zero, their energies agreed within 0.13 meV per atom in nine of ten, but about one magnetic run in fifty ended in another state."}, "notes": ["A learned potential took the relaxation's first steps, and DFT finished it. No distortion of lower symmetry was looked for, except any that an order of spins or orbitals brings, so the crystal may be unstable against one.", "The values with spin–orbit coupling rest on a further run, with no atom moved. All the others leave it out.", "The hull is built from a list of measured and predicted phases of these elements, in the same method. Most of those were relaxed by a learned potential and then loosely by DFT, which in a few left the potential's cell as it was.", "In our tests the cohesive energies of 22 transition metals missed by 0.4 eV per atom on average, and a compound carries its elements' errors in proportion.", "The states at the Fermi level are averaged over about 0.1 eV.", "The formation energy is relative to ferromagnetic fcc Ni, fcc Ir and hcp Zn."], "caution": "Some of these results are doubtful; see the notes after them.", "structure": {"cell": {"a": 4.075, "c": 3.056}, "sites": [["Ni", "1a", 0, 0, 0], ["Ir", "1c", 0.5, 0.5, 0], ["Zn", "2e", 0, 0.5, 0.5]], "relaxed_in": "r²SCAN", "before_relaxation": {"source": "a calculated one from the Alexandria database", "space_group": "P4/mmm", "cell": {"a": 4.136, "c": 3.083}, "sites": [["Ni", "1a", 0, 0, 0], ["Ir", "1c", 0.5, 0.5, 0], ["Zn", "2e", 0, 0.5, 0.5]]}}, "values": {"formation_energy_eV_per_atom": -0.256, "energy_above_hull_meV_per_atom": 0, "cohesive_energy_eV_per_atom": 3.94, "band_gap_eV": 0.0, "states_at_fermi_level_per_eV_per_atom": 0.3, "unenhanced_sommerfeld_coefficient_mJ_per_K2_per_mol_of_atoms": 0.7, "density_g_per_cm3": 12.49, "volume_Å3_per_atom": 12.68, "magnetic_order": "none", "formation_energy_with_spin_orbit_eV_per_atom": -0.246, "band_gap_with_spin_orbit_eV": 0.0, "states_at_fermi_level_with_spin_orbit_per_eV_per_atom": 0.3, "dimensions_of_bonding": 3, "is_polar": false, "nearest_neighbours_Å": {"Ir–Zn": 2.55, "Ni–Zn": 2.55}, "neighbours": {"Ni": "8 Zn at 2.55 Å and 4 Ir at 2.88 Å", "Ir": "8 Zn at 2.55 Å, 4 Ni at 2.88 Å and 2 Ir at 3.06 Å", "Zn": "4 Ni at 2.55 Å, 4 Ir at 2.55 Å and 4 Zn at 2.88 Å"}, "shortest_distances_of_other_pairs_Å": {"Ni–Ni": 3.06}, "lowest_mixture_of_other_formulas": [{"formula": "Ni3IrZn4", "space_group": "Pmmm", "share_of_atoms": 0.667, "formation_energy_eV_per_atom": -0.251, "structure_is_from": "Alexandria"}, {"formula": "IrZn", "space_group": "C2/m", "share_of_atoms": 0.333, "formation_energy_eV_per_atom": -0.24, "structure_is_from": "OQMD"}], "energy_above_that_mixture_meV_per_atom": -9}, "notes_on_the_results": {"notes": ["Learned potentials relaxed some other structures of this formula and put them higher, and DFT didn't calculate them, so one may still be lower. The nearest is in space group Fm-3m, and is estimated to lie about 15 meV per atom higher.", "The relaxed crystal is itself among the listed phases, one from Alexandria.", "No lower state came from starting with parallel or opposed spins."]}, "run_times": {"relaxation_and_ground_state": ["The learned potential PET-OMat, first guess at the structure, which DFT may not use (4 atoms): 9 s on 4 vCPUs (AMD EPYC).", "r²SCAN single point, 9 runs: from 6 s (4 atoms, 576 k-points, light settings) to 17 s (8 atoms, 288 k-points, spin-polarised, light settings) on 4 vCPUs (AMD EPYC), summing to 1.7 min.", "r²SCAN relaxation (4 atoms, 700 k-points, 5 steps): 11 s on 4 vCPUs (AMD EPYC).", "r²SCAN relaxation (4 atoms, 3,840 k-points, 6 steps): 12 s on 16 vCPUs (AMD EPYC).", "r²SCAN single point with band energies (4 atoms, 882 k-points, bands at 373 k-points): 12 s on 4 vCPUs (AMD EPYC).", "r²SCAN single point with density of states (4 atoms, 2,662 k-points): 14 s on 4 vCPUs (AMD EPYC).", "r²SCAN+SOC single point with density of states (4 atoms, 2,662 k-points): 16 s on 16 vCPUs (AMD EPYC).", "Together these used 17 vCPU-minutes."]}}